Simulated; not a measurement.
{"formula": "Ge3SiO8", "space_group": "P3_221", "property": "relaxed structure and formation energy", "method": {"name": "r²SCAN", "program": "dft", "known_error": "On oxides and halides in our tests, it missed measured formation enthalpies by 0.07 eV per atom and volumes by 1% on average. Its competing phases and elements may have used one too. Put on one zero, their energies agreed within 0.13 meV per atom in nine of ten, but about one magnetic run in fifty ended in another state."}, "notes": ["A learned potential took the relaxation's first steps, and DFT finished it. No distortion of lower symmetry was looked for, except any that an order of spins or orbitals brings, so the crystal may be unstable against one.", "The hull is built from a list of measured and predicted phases of these elements, in the same method. Most of those were relaxed by a learned potential and then loosely by DFT, which in a few left the potential's cell as it was.", "A label such as Ge1 counts that element's sites, in the structure's order.", "The formation energy is relative to diamond Ge, diamond Si and O₂ molecules.", "Our list of phases has no other structure of this formula, so none was compared.", "The gap in r²SCAN is typically 20 to 30% too narrow, by our tests."], "values": {"formation_energy_eV_per_atom": -2.068, "energy_above_hull_meV_per_atom": 51, "cohesive_energy_eV_per_atom": 5.32, "band_gap_eV": 4.61, "gap_is_direct": false, "least_direct_gap_eV": 4.64, "density_g_per_cm3": 3.88, "volume_Å3_per_atom": 13.32, "magnetic_order": "none", "dimensions_of_bonding": 3, "is_polar": false, "nearest_neighbours_Å": {"Si–O": 1.62, "Ge–O": 1.73}, "neighbours": {"Ge1 and Ge2": "4 O at 1.73 to 1.75 Å [GeO₄ tetrahedron, angles 106 to 113°]", "Si": "4 O (2 at 1.62 and 2 at 1.63 Å) [SiO₄ tetrahedron]", "O1 and O2": "1 Si at 1.62 to 1.63 Å and 1 Ge at 1.73 to 1.74 Å (Si–O–Ge 134 to 135°)", "O3 and O4": "2 Ge at 1.74 to 1.75 Å (130 to 131° apart)"}, "shortest_distances_of_other_pairs_Å": {"Ge–Si": 3.1, "Ge–Ge": 3.16}, "lowest_mixture_of_other_formulas": [{"formula": "GeO2", "space_group": "P4_2/mnm", "share_of_atoms": 0.75, "formation_energy_eV_per_atom": -1.818, "structure_is_from": "the Materials Project"}, {"formula": "SiO2", "space_group": "P3_221", "share_of_atoms": 0.25, "formation_energy_eV_per_atom": -3.021, "structure_is_from": "the Materials Project"}], "energy_above_that_mixture_meV_per_atom": 51}, "structure": {"cell": {"a": 9.944, "c": 5.6}, "sites": [["Ge", "3a", 0.2703, 0, "2/3"], ["Ge", "6c", 0.2274, 0.73, 0.0142], ["Si", "3a", 0.7774, 0, "2/3"], ["O", "6c", 0.0523, 0.7101, 0.109], ["O", "6c", 0.0579, 0.1987, 0.0944], ["O", "6c", 0.1476, 0.4494, 0.4339], ["O", "6c", 0.1943, 0.5485, 0.9233]], "relaxed_in": "r²SCAN", "before_relaxation": {"source": "an ordered model of a disordered alloy, made by putting other elements into a structure from the Materials Project or the Crystallography Open Database and relaxing it with the learned potential PET-OMat", "space_group": "P3_221", "cell": {"a": 10.137, "c": 5.694}, "sites": [["Ge", "3a", 0.2678, 0, "2/3"], ["Ge", "6c", 0.2297, 0.7323, 0.014], ["Si", "3a", 0.7748, 0, "2/3"], ["O", "6c", 0.056, 0.7108, 0.1127], ["O", "6c", 0.0621, 0.1996, 0.0978], ["O", "6c", 0.1448, 0.446, 0.436], ["O", "6c", 0.1952, 0.5518, 0.9214]]}}, "notes_on_the_results": {"notes": ["Through its 4 O, Ge1 shares corners with 2 Ge (Ge–O–Ge 131°) and 2 Si. Through its 4 O, Ge2 shares corners with 3 Ge (Ge–O–Ge 130 to 131°) and 1 Si. Through its 4 O, Si shares corners with 4 Ge.", "No moments survive from a start with parallel spins.", "The band gap is indirect, from K to Γ. The least direct gap lies at Γ."]}, "run_times": {"relaxation_and_ground_state": ["The learned potential PET-MAD, first guess at the structure, which DFT may not use (36 atoms): 17 s on 4 vCPUs (Intel Xeon).", "r²SCAN single point, 2 runs (36 atoms): 17 s (112 k-points) and 21 s (36 k-points, spin-polarised) on 16 vCPUs (AMD EPYC).", "r²SCAN relaxation (36 atoms, 36 k-points, 6 steps): 26 s on 16 vCPUs (AMD EPYC).", "r²SCAN single point with band energies, 2 runs (36 atoms, 36 k-points): 15 s (bands at 7 k-points) and 20 s (bands at 25 k-points) on 16 vCPUs (AMD EPYC).", "Together these used 28 vCPU-minutes."]}}